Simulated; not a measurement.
{"formula": "Rb2KCrF6", "space_group": "Fm-3m", "property": "infrared spectrum", "method": {"name": "r²SCAN+U (U = 1 eV on Cr), from the harmonic vibrations at Γ and the Born charges, with those charges from Berry phases, and with the electronic permittivity in HSE06", "program": "dft", "known_error": "In our tests of r²SCAN on 200 measured infrared and Raman lines of 41 crystals, half of the frequencies were within 1.6% and nine in ten within 7%, soft ones worst, but no intensity was compared with a measurement; none of those tests was on a magnet."}, "notes": ["In our tests HSE06's electronic permittivity was 5% below the measured one in MnO, and 7 to 25% below PBEsol+U's in four oxides.", "By symmetry, the optical modes are A1g + Eg + 2T2g, seen in Raman spectra alone; 4T1u, seen in infrared spectra alone; and T1g + T2u, seen in neither.", "Only a few kinds of bond are examined in naming a mode's motion, so it may also stretch others.", "The lines are at their harmonic, transverse frequencies, and a negative one is imaginary. Stability away from Γ wasn't calculated. Intensities are areas, averaged over directions and for a mole of the formula as it's written. A relative one has the largest as 100, and is null where symmetry forbids the line. Only the main shares of the kinetic energy are given.", "The remaining notes are on the crystal's structure and ground state.", "In our tests on five chlorides and bromides, the gap in r²SCAN with a U was up to 1.5 eV too narrow. We have tested no fluoride, whose gap may be several eV too narrow.", "r²SCAN+U can choose the wrong magnetic order, or give one to a crystal that really has none."], "caution": "Some of these results are doubtful; see the notes after them.", "values": {"infrared_active_lines": 4, "strongest_line_cm-1": null, "as_calculated_for_the_unstable_structure": {"strongest_line_cm-1": 530, "its_intensity_km_per_mol": 1455, "total_intensity_km_per_mol": 1971, "highest_polar_longitudinal_frequency_cm-1": 596, "lines": [{"frequency_cm-1": -46, "symmetry": "T1g", "relative_intensity": null, "raman_active": false, "kinetic_energy": "F 100%", "motion": "turns CrF₆ groups"}, {"frequency_cm-1": 65, "symmetry": "T2g", "relative_intensity": null, "raman_active": true, "kinetic_energy": "Rb 99%"}, {"frequency_cm-1": 70, "symmetry": "T1u", "relative_intensity": 17, "raman_active": false, "kinetic_energy": "Rb 54%, F 30%"}, {"frequency_cm-1": 174, "symmetry": "T2u", "relative_intensity": null, "raman_active": false, "kinetic_energy": "F 100%", "motion": "bends CrF₆ groups"}, {"frequency_cm-1": 183, "symmetry": "T1u", "relative_intensity": 18, "raman_active": false, "kinetic_energy": "K 74%, F 25%"}, {"frequency_cm-1": 237, "symmetry": "T2g", "relative_intensity": null, "raman_active": true, "kinetic_energy": "F 99%", "motion": "bends CrF₆ groups"}, {"frequency_cm-1": 302, "symmetry": "T1u", "relative_intensity": 1, "raman_active": false, "kinetic_energy": "F 58%, Cr 31%", "motion": "bends CrF₆ groups"}, {"frequency_cm-1": 458, "symmetry": "Eg", "relative_intensity": null, "raman_active": true, "kinetic_energy": "F 100%", "motion": "stretches Cr–F antisymmetrically"}, {"frequency_cm-1": 530, "symmetry": "T1u", "relative_intensity": 100, "raman_active": false, "kinetic_energy": "F 56%, Cr 44%", "motion": "stretches Cr–F antisymmetrically"}, {"frequency_cm-1": 553, "symmetry": "A1g", "relative_intensity": null, "raman_active": true, "kinetic_energy": "F 100%", "motion": "stretches Cr–F symmetrically"}]}}, "structure": {"cell": {"a": 8.814}, "sites": [["Rb", "8c", 0.25, 0.25, 0.25], ["K", "4a", 0, 0, 0], ["Cr", "4b", 0.5, 0.5, 0.5], ["F", "24e", 0.2829, 0, 0]], "relaxed_in": "r²SCAN+U (U = 1 eV on Cr)", "starting_structure": "a measured one from the Crystallography Open Database"}, "ground_state": {"method": "r²SCAN+U", "program": "dft", "energy_above_hull_meV_per_atom": 0, "magnetic_order": "ferromagnetic", "kind_of_order_is_decided_in_this_method": false}, "notes_on_the_results": {"notes": ["No line or strength counts as a value, since the structure is unstable.", "The Born charges, as means over directions and each element's atoms, are 1.22 for Rb, 1.27 for K, 2.87 for Cr and −1.10 for F. A line's dipole needn't follow from the mean Born charges, since their principal values run from −1.71 to −0.79 for F. A flat surface's strongest phonon polariton, at which the permittivity is −1, lies at 574 cm⁻¹.", "An imaginary frequency means that in r²SCAN+U the crystal would distort along that vibration. Moving the atoms along the vibration at 46i cm⁻¹ would lower the space group to I4/m, R-3 or C2/m, or further, depending on how its components are combined.", "The remaining notes are on the crystal's structure and ground state.", "The magnetic order is undecided, since the lowest states are too close to rank with confidence."]}, "run_times": {"this_property": ["r²SCAN+U finite-difference Γ-point phonons with their ground state (10 atoms, 4×4×4 k-mesh, spin-polarised): 30 s on 16 vCPUs (Intel Xeon).", "r²SCAN+U single point with Berry-phase polarisation, 7 runs (10 atoms, 4×4×4 k-mesh, spin-polarised): 7 to 16 s each on 4 vCPUs (AMD EPYC), summing to 77 s.", "HSE06 single point (10 atoms, 16 k-points, spin-polarised): 8 s on 16 vCPUs (AMD EPYC).", "HSE06 DFPT permittivity and Born charges with their ground state (10 atoms, 16 k-points, further k-points of its own for the field's response, spin-polarised): 79 s on 16 vCPUs (AMD EPYC).", "Together these used 36 vCPU-minutes."]}}